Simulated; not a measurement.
{"formula": "LaCeSe2S", "space_group": "Cmcm", "property": "band gap", "method": {"name": "HSE06, without phonons or spin–orbit coupling", "program": "dft", "known_error": "We have no test on such magnets, and in our tests on 44 magnetic insulators of 3d metals HSE06 missed the measured gap by 0.7 eV on average."}, "notes": ["The least direct gap is taken within one spin.", "Coordinates of k are in the reciprocal axes of the conventional cell.", "The remaining notes are on the crystal's structure and ground state.", "r²SCAN leaves the 4f electron of trivalent Ce at the Fermi level, which can make an insulator a metal. A partly filled 4f shell has several states in r²SCAN, and a calculation can end in one that is up to 0.1 eV per atom above the lowest.", "r²SCAN+rVV10 can give a metal moments that are too large, or that the real one lacks, and can choose the wrong order."], "caution": "The crystal's structure or ground state is in some doubt; see the notes after the results.", "values": {"band_gap_eV": 1.39, "gap_type": "between opposite spins", "valence_top_at": "Γ", "conduction_bottom_at": "zone-boundary point k = (0, 1, 0)", "least_direct_gap_eV": 1.65, "least_direct_gap_at": "zone-boundary point k = (0, 1, 0)"}, "structure": {"cell": {"a": 4.183, "b": 13.701, "c": 9.767}, "sites": [["La", "4c", 0, 0.262, 0.25], ["Ce", "4a", 0, 0, 0], ["Se", "8f", 0, 0.3532, 0.5655], ["S", "4c", 0, 0.9032, 0.25]], "relaxed_in": "r²SCAN+rVV10", "starting_structure": "a calculated one from the Alexandria database"}, "ground_state": {"method": "r²SCAN+rVV10", "program": "dft", "energy_above_hull_meV_per_atom": 19, "band_gap_eV": 0.0, "magnetic_order": "ferromagnetic", "kind_of_order_is_decided_in_this_method": false}, "notes_on_the_results": {"notes": ["The valence top is in the minority spin, and the conduction bottom in the other.", "The structure was relaxed as a metal's, since r²SCAN+rVV10 leaves it no gap.", "The remaining notes are on the crystal's structure and ground state.", "The magnetic order is undecided, since the lowest states are too close to rank with confidence.", "The ground state's bands, in r²SCAN+rVV10, touch or overlap only slightly, and that functional can close a real gap."]}, "run_times": {"this_property": ["HSE06 single point with band energies (10 atoms, 81 k-points, bands at 5 k-points, spin-polarised): 12 min on 16 vCPUs (AMD EPYC)."]}}